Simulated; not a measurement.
{"subject": "Diffusion of one Mg adatom on Al(111)", "series": ["Adatoms on Al(111), in which the adatom changes", "Mg adatoms on metals' close-packed faces, in which the substrate's metal changes"], "substrate": "The cell has Al₆₄ and one adatom, in 11.28 × 11.28 Å at 60°, and is 22.4 Å high. It was cut from the fcc crystal (a = 3.990 Å in r²SCAN+rVV10), with close-packed rows along x, and its lowest 32 atoms are held. The clean slab was relaxed in each semilocal method, also from one random shake, which found nothing lower by over 0.02 eV. No other reconstruction was tried, whatever the real face does.", "method": {"r²SCAN+rVV10": "Plane-wave PAW in the DFT code, with a cutoff of 450 eV (the middle of a smooth one), 3 × 3 k-points centred on Γ, Gaussian smearing of 0.15 eV extrapolated to zero, and a dipole correction. Sites and saddles were run without spin, unless a test of each found a lower magnetic state. Each site and saddle is converged to 0.03 eV/Å on DFT's own forces, and each saddle's DFT curvature along its path is negative or nearly zero, unless a doubt says otherwise. Forces had an SCF tolerance of 1e-6 eV an atom, which is looser than the default. Each energy had the default, and the program's search for lower electronic states.", "PBEsol": "Converged in the same way at its own lattice constant (+0.6%), with a cutoff of 420 eV. Its points began at r²SCAN+rVV10's, and it had no search of its own for other sites or paths.", "RPBE": "Converged in the same way at its own lattice constant (+1.9%), with a cutoff of 420 eV. Its points began at r²SCAN+rVV10's, and it had no search of its own for other sites or paths.", "search": "The learned potential PET-MAD-S v1.6.0, corrected to this case's 10 r²SCAN+rVV10 points, proposed the structures. From 6 unlike places it found 2 sites and traced 1 path between sites, and 4 exchanges with one surface atom, of which DFT followed the lowest if it came within about 0.6 eV of the hops. Every energy here is DFT's, but which sites a saddle joins, and the stability of each point in other directions, rest on that corrected potential. An exchange that DFT didn't follow can still end far below the adatom's lowest site.", "left_out": "The energies have no zero-point or thermal part, and no spin–orbit coupling. The cell is neutral, and the surface has no defects but those named."}, "known_errors": ["Against 87 measured barriers on flat faces, mostly of metals, r²SCAN+rVV10's median error is 26% (0.08 eV), more often too high than too low, which misses our mark of 20%. Between cases that share an adatom or a substrate and differ by over 0.1 eV, it has the right order in 169 of 186 pairs, with a mean error of 47% of the mean difference. The measurements have errors too, and those of different laboratories sometimes differ severalfold. On the 67 that all three have, the median errors are 25% in r²SCAN+rVV10, 26% in PBEsol and 19% in RPBE.", "Against 26 measured adsorption energies of metal atoms, nearly all on metals, r²SCAN+rVV10's median error is 26% (0.53 eV; always guessing the measured median gives 15%), and it binds too strongly in 21. That misses our mark of 10%.", "A harder search from other starts, begun on another potential, was made for 24 random cases of this sort. It changed none of 31 barriers by over 0.03 eV, and 2 more had a value in only one of the searches. Rearranged structures are only met by chance, and it met one over 0.1 eV below the usual search's lowest in 1 of those cases. In one its lowest site was 1.6 eV (20%) higher.", "In 15 random cases on flat metals, two more layers with a finer k-mesh and more vacuum changed barriers by a mean of 0.01 eV (2% of their mean size) and at most 0.03 eV, and adsorption energies by a mean of 0.04 eV (1% or less of their mean size) and at most 0.14 eV. In 1 case the larger cell gave no barrier. In one more the two cells' lowest sites were unlike structures, 2.8 eV apart.", "In 11 random cases on flat metals, a wider cell changed barriers by a mean of 0.01 eV (3% of their mean size) and at most 0.07 eV, and adsorption energies by a mean of 0.04 eV (1% of their mean size) and at most 0.11 eV. In one more the two cells' lowest sites were unlike structures, 1.1 eV apart."], "meanings": "An adsorption energy is from the clean slab and the free atom, and is negative where the atom binds. A barrier for hopping is the highest saddle on the lowest route that was found from the adatom's lowest site to a copy of it, less that site's energy. A structure counts as rearranged, and not as a site, if an atom of the slab has left its place, or if the adatom lies over 2 Å below where it would touch the slab from above (by covalent radii).", "energies_eV": {"barrier for hopping, in the easiest direction": {"r²SCAN+rVV10": 0.032, "PBEsol": 0.025, "RPBE": 0.027}, "adsorption energy": {"r²SCAN+rVV10": -1.232, "PBEsol": -1.203, "RPBE": -0.816}}, "agreement_between_methods": ["The barrier for hopping spans 0.007 eV among these 3 methods, or 25% of their mean size.", "The adsorption energy spans 0.416 eV among these 3 methods, or 38% of their mean size.", "They agree on the sign of each energy that more than one of them gives."], "rates_per_second": {"about": "At 25, 100, 250 and 400 °C, for crossing one copy of that saddle from the site that its barrier counts from, by transition-state theory with no tunnelling or recrossing. Every method takes r²SCAN+rVV10's prefactors, which treat the adatom alone, on a held slab, as a quantum harmonic oscillator. The prefactors haven't been checked against measurements, and an error of 0.1 eV in a barrier changes a rate 49-fold at 25 °C and 5.6-fold at 400 °C.", "hopping, in the easiest direction": {"prefactor": "2.0e12, 2.0e12, 2.0e12, 2.0e12 (from vibrations of 2.7, 2.7 and 5.7 THz at the site, and 3.6 and 5.8 THz across the saddle)", "note": "The barrier is under 3 kT from 25 °C in r²SCAN+rVV10, PBEsol and RPBE. The motion is then no longer by separate hops, and the rate is only a scale.", "r²SCAN+rVV10": "5.7e11, 7.4e11, 9.8e11, 1.1e12", "PBEsol": "7.5e11, 9.1e11, 1.1e12, 1.3e12", "RPBE": "7.0e11, 8.6e11, 1.1e12, 1.2e12", "fastest_over_slowest": "1.3, 1.2, 1.2, 1.1"}}, "routes_in_r²SCAN+rVV10": {"barrier for hopping, in the easiest direction": "Routes of this height span the whole plane. On the corrected potential one of them has 2 moves, of 1.7 and 1.6 Å, and advances by (2.8, 0.0) Å."}, "sites_and_saddles_in_r²SCAN+rVV10": {"lowest site": {"place": "an hcp hollow (above an atom of the second layer)", "nearest_neighbours_A": "3 Al at 2.85", "height_over_the_clean_slab's_outermost_atom_A": 2.28, "most_displaced_atom_of_the_slab": "Al, by 0.06 Å", "adatom's_Hirshfeld_moment_muB": 0.0, "change_in_the_work_function_eV": -0.31, "atoms_around_the_adatom_A": "Mg 0.00 0.00 0.00; Al 1.45 0.83 -2.30; Al -1.46 0.83 -2.30; Al -0.01 -1.68 -2.30; Al -0.01 3.26 -2.25; Al 2.82 -1.64 -2.25; Al -2.84 -1.64 -2.25"}, "saddle of the hop": {"energy_over_the_lowest_site_eV": 0.032, "place": "a bridge", "nearest_neighbours_A": "2 Al at 2.78, 1 Al at 3.18, 1 Al at 3.31", "height_over_the_clean_slab's_outermost_atom_A": 2.26, "most_displaced_atom_of_the_slab": "Al, by 0.12 Å", "adatom's_Hirshfeld_moment_muB": 0.0, "change_in_the_work_function_eV": -0.3, "adatom's_rough_share_of_the_motion_along_the_path": 0.98, "atoms_around_the_adatom_A": "Mg 0.00 0.00 0.00; Al 0.66 1.35 -2.34; Al -0.84 -1.25 -2.34; Al 2.00 -1.15 -2.19; Al -2.16 1.25 -2.18; Al 3.46 1.28 -2.25; Al 0.62 -3.64 -2.25"}, "other site 1": {"energy_over_the_lowest_site_eV": 0.021, "place": "an fcc hollow (above no atom of the second layer)", "nearest_neighbours_A": "1 Al at 2.85, 2 Al at 2.86", "height_over_the_clean_slab's_outermost_atom_A": 2.29, "most_displaced_atom_of_the_slab": "Al, by 0.05 Å", "adatom's_Hirshfeld_moment_muB": 0.0, "change_in_the_work_function_eV": -0.31, "atoms_around_the_adatom_A": "Mg 0.00 0.00 0.00; Al -1.43 -0.84 -2.32; Al 0.02 1.68 -2.32; Al 1.46 -0.83 -2.32; Al -2.80 1.63 -2.27; Al 0.02 -3.25 -2.27; Al 2.84 1.63 -2.27"}}, "clean_surface": {"work_function_eV": {"r²SCAN+rVV10": 4.14, "PBEsol": 4.09, "RPBE": 3.94}}, "free_atom": {"moment_muB": {"r²SCAN+rVV10": 0.0, "PBEsol": 0.0, "RPBE": 0.0}}, "run_times": ["r²SCAN+rVV10 relaxation of a bulk metal in the DFT code (1 atoms): 7 s on 8 vCPUs (AMD EPYC).", "r²SCAN+rVV10 relaxation of a clean slab (64 atoms): 74 s on 16 vCPUs (AMD EPYC).", "search for sites and paths on the learned potential PET-MAD-S v1.6.0 (65 atoms): 212 s on 8 vCPUs (AMD EPYC).", "r²SCAN+rVV10 single points that steer the search in the DFT code, 3 runs (65 atoms): 21 to 66 s each on 16 vCPUs (AMD EPYC, Intel Xeon).", "search for sites and paths on the learned potential PET-MAD-S v1.6.0, corrected to the DFT points so far, 2 runs (65 atoms): 262 to 336 s each on 8 vCPUs (AMD EPYC).", "r²SCAN+rVV10 points that settle a minimum, and its search for lower states, in the DFT code, 2 runs (65 atoms): 120 s each on 16 vCPUs (AMD EPYC).", "r²SCAN+rVV10 points that settle a saddle, and its search for lower states, in the DFT code (65 atoms): 134 s on 16 vCPUs (AMD EPYC).", "r²SCAN+rVV10 single point of a clean slab, with the search for lower states, in the DFT code (64 atoms): 85 s on 16 vCPUs (AMD EPYC).", "r²SCAN+rVV10 states of a free atom in the DFT code (1 atoms): 36 s on 8 vCPUs (AMD EPYC).", "r²SCAN+rVV10 single points for the adatom's vibrations in the DFT code, 2 runs (65 atoms): 76 to 128 s each on 16 vCPUs (AMD EPYC 9755, Intel Xeon).", "PBEsol relaxation of a bulk metal in the DFT code (1 atoms): 5 s on 8 vCPUs (AMD EPYC).", "PBEsol relaxation of a clean slab, 2 runs (64 atoms): 7 to 40 s each on 16 vCPUs (AMD EPYC).", "PBEsol single point of a clean slab, with the search for lower states, in the DFT code (64 atoms): 60 s on 16 vCPUs (AMD EPYC).", "PBEsol states of a free atom in the DFT code (1 atoms): 6 s on 8 vCPUs (AMD EPYC).", "PBEsol points that settle a minimum, and its search for lower states, in the DFT code, 2 runs (65 atoms): 54 to 84 s each on 16 vCPUs (AMD EPYC, Intel Xeon).", "PBEsol points that settle a saddle, and its search for lower states, in the DFT code (65 atoms): 155 s on 16 vCPUs (Intel Xeon).", "RPBE relaxation of a bulk metal in the DFT code (1 atoms): 6 s on 8 vCPUs (AMD EPYC).", "RPBE relaxation of a clean slab, 2 runs (64 atoms): 7 to 44 s each on 16 vCPUs (AMD EPYC).", "RPBE single point of a clean slab, with the search for lower states, in the DFT code (64 atoms): 57 s on 16 vCPUs (AMD EPYC).", "RPBE states of a free atom in the DFT code (1 atoms): 7 s on 8 vCPUs (AMD EPYC).", "RPBE points that settle a minimum, and its search for lower states, in the DFT code, 2 runs (65 atoms): 100 to 240 s each on 16 vCPUs (Intel Xeon).", "RPBE points that settle a saddle, and its search for lower states, in the DFT code (65 atoms): 93 s on 16 vCPUs (Intel Xeon)."]}